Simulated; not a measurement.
{"formula": "Y4N2SeS2", "space_group": "C2/m", "property": "refractive index and optical absorption", "method": {"name": "r²SCAN by independent particles, moved to HSE06's gap, without excitons, local fields, phonons or spin–orbit coupling", "program": "dft", "known_error": "In our tests on 54 crystals with direct gaps over 1.2 eV, it missed the refractive index measured below the gap by 3% on average, while Abbe numbers were about a quarter too high, and absorption near the edge was often only half the measured."}, "notes": ["The onsets share the error of HSE06's gap. In our tests on 150 semiconductors to which it gave 1 to 4 eV, HSE06 missed the measured gap by 0.3 eV on average, and was up to about 1 eV too narrow in ionic ones.", "Coordinates of k are in the reciprocal axes of the conventional cell.", "The remaining notes are on the crystal's structure and ground state.", "The gap in r²SCAN is typically 20 to 30% too narrow, by our tests."], "structure": {"cell": {"a": 12.991, "b": 3.854, "c": 10.015, "beta": 128.26}, "sites": [["Y", "4i", 0.2411, 0, 0.3551], ["Y", "4i", 0.4378, 0, 0.1547], ["N", "4i", 0.3563, 0, 0.6364], ["Se", "2a", 0, 0, 0], ["S", "4i", 0.1746, 0, 0.7822]], "relaxed_in": "r²SCAN", "starting_structure": "a calculated one, made by putting other elements into a structure from the Materials Project or the Crystallography Open Database and relaxing it with the learned potential PET-OMat"}, "values": {"refractive_index_at_long_wavelengths": 2.4, "electronic_permittivity": 5.78, "refractive_index_at_589_nm": 2.54, "refractive_index_at_589_nm_by_polarisation": {"at 52° from c": 2.51, "at 14° from a": 2.55, "along b": 2.57}, "birefringence_at_long_wavelengths": 0.039, "birefringence_at_589_nm": 0.058, "abbe_number": null, "onset_of_direct_absorption_at_1_per_μm_eV": 3.3, "onset_above_band_gap_eV": 1.03, "onset_of_direct_absorption_at_10_per_μm_eV": 3.54, "direct_absorption_at_589_nm_per_μm": 0, "efficiency_of_an_ideal_solar_cell_0.5_μm_thick_by_direct_absorption_percent": 4.3}, "ground_state": {"method": "r²SCAN", "program": "dft", "energy_above_hull_meV_per_atom": 19, "magnetic_order": "none"}, "notes_on_the_results": {"notes": ["Every transition is moved up by 0.55 eV, which makes the least direct gap 2.34 eV, as in HSE06. The band gap in HSE06 is 2.27 eV, and without phonons nothing is absorbed between the two.", "The transition across r²SCAN's least direct gap, at the zone-boundary point k = (1, 0, −0.5), is weak: its Kane energy 2|p|²/m is 0.12 eV, as a mean over polarisations. The first transition at that point whose mean Kane energy is 1 eV or more lies 1.59 eV higher.", "Direct absorption that is under 1 per μm, but can still matter in a thick piece, begins at the least direct gap of 2.34 eV.", "Some polarisation reaches 1 per μm at 3.26 eV, and at 3.45 eV all of them do, a spread of 0.19 eV. The first polarisation lies along b and the last at 57° from c, 90° apart.", "Up to 9 eV, the mean ε₂, smoothed, has peaks of 8.6 at 5.7 eV, 7.8 at 6.5 eV and 7.3 at 7.8 eV.", "The mean index rises by 0.1184 from 656 to 486 nm, for an Abbe number of 13.0, which doesn't count, since the crystal absorbs at or near those wavelengths.", "Sunlight (AM1.5G) offers 9.5 mA/cm² above the band gap of 2.27 eV, of which a film 500 nm thick on a mirror, with no reflection at its front, absorbs 2.4 by direct transitions. With only the radiative loss of a perfect absorber with that gap, a film's efficiency would be 4.3%."]}, "run_times": {"this_property": ["HSE06 single point with band energies (9 atoms, 60 k-points, bands at 2 k-points): 16 s on 16 vCPUs (AMD EPYC).", "r²SCAN single point with independent-particle optics, 2 runs (9 atoms, 108 k-points): 12 s (1 k-point for the optics, 36 empty bands) and 2.9 min (58 empty bands) on 4 vCPUs (AMD EPYC).", "Together these used 16 vCPU-minutes."]}}